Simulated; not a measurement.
{"formula": "Al5As3Se3", "space_group": "Pmm2", "property": "electronic permittivity and Born charges", "method": {"name": "HSE06 perturbation theory, with the ions held, on the structure from r²SCAN", "program": "dft", "known_error": "In our tests of HSE06 on 19 crystals without moments, the electronic permittivity was typically 2% from the measured one, and at worst 35% too low."}, "notes": ["The indices and the reflectance, at normal incidence, hold well below the gap and above the vibrations, and the polarisability is by Clausius and Mossotti's relation. A single permittivity is a mean over directions, and the single index and the reflectance follow from the mean electronic permittivity. The principal indices are listed lowest first, and the birefringence is their spread.", "Tensors have x along a and y in the plane of a and b, and a Born tensor is that of the atom at its site's listed position, with a row for each direction of the field. An element's sites are numbered in the structure's order.", "The structure's stability wasn't tested in HSE06.", "The remaining notes are on the crystal's structure and ground state.", "The gap in r²SCAN is typically 20 to 30% too narrow, by our tests."], "caution": "Some of these results are doubtful; see the notes after them.", "values": {"electronic_permittivity": 6.56, "refractive_index": 2.56, "principal_refractive_indices": [2.548, 2.561, 2.576], "birefringence": 0.028, "reflectance_below_the_gap": 0.192, "electronic_polarisability_Å3_per_formula_unit": 41.1, "electronic_permittivity_tensor": [[6.64, 0, 0], [0, 6.49, 0], [0, 0, 6.56]], "born_charges_e": [{"site": "Al1", "mean": 2.02, "tensor": [[2.13, 0, 0], [0, 1.8, 0], [0, 0, 2.11]]}, {"site": "Al2", "mean": 2.57, "tensor": [[2.66, 0, 0], [0, 2.97, -0.59], [0, 0.61, 2.08]]}, {"site": "Al3", "mean": 2.19, "tensor": [[2.18, 0, 0], [0, 1.97, 0.05], [0, 0, 2.41]]}, {"site": "As1", "mean": -1.97, "tensor": [[-2.1, 0, 0], [0, -1.67, 0], [0, 0, -2.14]]}, {"site": "As2", "mean": -1.97, "tensor": [[-2.01, 0, 0], [0, -1.87, -0.03], [0, -0.16, -2.02]]}, {"site": "Se1", "mean": -1.84, "tensor": [[-0.95, 0, 0], [0, -3.27, 0], [0, 0, -1.29]]}, {"site": "Se2", "mean": -1.89, "tensor": [[-2.37, 0, 0], [0, -1.49, 0.71], [0, 0.43, -1.81]]}]}, "structure": {"cell": {"a": 3.951, "b": 11.841, "c": 5.663}, "sites": [["Al", "1a", 0, 0, 0], ["Al", "2g", 0, 0.3418, 0.01], ["Al", "2h", 0.5, 0.1692, 0.5038], ["As", "1c", 0.5, 0, 0.255], ["As", "2g", 0, 0.1722, 0.7573], ["Se", "1b", 0, 0.5, 0.768], ["Se", "2h", 0.5, 0.3404, 0.2706]], "relaxed_in": "r²SCAN", "starting_structure": "a calculated one, made by putting other elements into a structure from the Materials Project or the Crystallography Open Database and relaxing it with the learned potential PET-OMat"}, "ground_state": {"method": "r²SCAN", "program": "dft", "energy_above_hull_meV_per_atom": 6, "magnetic_order": "none"}, "notes_on_the_results": {"notes": ["Those differ slightly, which adds to the error of any difference between the runs, and can by itself fail a check.", "The field's k-mesh was a little too coarse. So HSE06's response is corrected by two thirds of the change that r²SCAN shows from that mesh to a converged one, since HSE06's electronic permittivity changed by about that share in our tests. Uncorrected, the mean electronic permittivity is 6.37."]}, "run_times": {"this_property": ["HSE06 single point (11 atoms, 24 k-points): 14 s on 16 vCPUs (AMD EPYC).", "HSE06 DFPT permittivity and Born charges with their ground state (11 atoms, 24 k-points): 14 min on 16 vCPUs (AMD EPYC).", "r²SCAN DFPT permittivity and Born charges with their ground state (11 atoms, 24 k-points): 2.7 min on 4 vCPUs (AMD EPYC).", "r²SCAN DFPT permittivity and Born charges with their ground state (11 atoms, 60 k-points, further k-points of its own for the field's response): 40 s on 16 vCPUs (AMD EPYC).", "Together these used 4.1 vCPU-hours."]}}